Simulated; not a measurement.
{"formula": "YAgZnIn", "space_group": "F-43m", "property": "relaxed structure and formation energy", "method": {"name": "r²SCAN", "program": "dft", "known_error": "On alloys and other crystals with few anions or none in our tests, it missed measured formation enthalpies by 0.05 eV per atom and volumes by 1.5% on average. Its competing phases and elements may have used any of our builds. Put on one zero, their energies agreed within 0.13 meV per atom in nine of ten, but about one magnetic run in fifty ended in another state."}, "notes": ["A learned potential took the relaxation's first steps, and DFT finished it. No distortion of lower symmetry was looked for, except any that an order of spins or orbitals brings, so the crystal may be unstable against one.", "The hull is built from a list of measured and predicted phases of these elements, in the same method. Most of those were relaxed by a learned potential and then loosely by DFT, which in a few left the potential's cell as it was.", "In our tests the cohesive energies of 22 transition metals missed by 0.4 eV per atom on average, and a compound carries its elements' errors in proportion.", "The states at the Fermi level are averaged over about 0.1 eV.", "Our list of phases has no other structure of this formula, so none was compared."], "values": {"formation_energy_eV_per_atom": -0.386, "energy_above_hull_meV_per_atom": 61, "cohesive_energy_eV_per_atom": 3.1, "band_gap_eV": 0.0, "states_at_fermi_level_per_eV_per_atom": 0.28, "unenhanced_sommerfeld_coefficient_mJ_per_K2_per_mol_of_atoms": 0.65, "density_g_per_cm3": 7.69, "volume_Å3_per_atom": 20.35, "magnetic_order": "none", "dimensions_of_bonding": 3, "is_polar": false, "nearest_neighbours_Å": {"Ag–In": 2.98, "Y–Ag": 2.98, "Y–Zn": 2.98}, "neighbours": {"Y": "4 Ag at 2.98 Å, 4 Zn at 2.98 Å and 6 In at 3.44 Å", "Ag": "4 Y at 2.98 Å, 4 In at 2.98 Å and 6 Zn at 3.44 Å", "Zn": "4 Y at 2.98 Å, 4 In at 2.98 Å and 6 Ag at 3.44 Å", "In": "4 Ag at 2.98 Å, 4 Zn at 2.98 Å and 6 Y at 3.44 Å"}, "lowest_mixture_of_other_formulas": [{"formula": "YAg2In", "space_group": "Fm-3m", "share_of_atoms": 0.462, "formation_energy_eV_per_atom": -0.41, "structure_is_from": "the Materials Project"}, {"formula": "YZnIn", "space_group": "P6_3mc", "share_of_atoms": 0.317, "formation_energy_eV_per_atom": -0.593, "structure_is_by_analogy": true}, {"formula": "Y2Ag2Zn15", "space_group": "R-3m", "share_of_atoms": 0.183, "formation_energy_eV_per_atom": -0.268, "structure_is_from": "Alexandria"}, {"formula": "YIn3", "space_group": "Pm-3m", "share_of_atoms": 0.038, "formation_energy_eV_per_atom": -0.528, "structure_is_from": "the Materials Project"}], "energy_above_that_mixture_meV_per_atom": 61}, "structure": {"cell": {"a": 6.88}, "sites": [["Y", "4a", 0, 0, 0], ["Ag", "4c", 0.25, 0.25, 0.25], ["Zn", "4d", 0.75, 0.75, 0.75], ["In", "4b", 0.5, 0.5, 0.5]], "relaxed_in": "r²SCAN", "before_relaxation": {"source": "a calculated one from the Alexandria database", "space_group": "F-43m", "cell": {"a": 6.938}, "sites": [["Y", "4a", 0, 0, 0], ["Ag", "4c", 0.25, 0.25, 0.25], ["Zn", "4d", 0.75, 0.75, 0.75], ["In", "4b", 0.5, 0.5, 0.5]]}}, "notes_on_the_results": {"notes": ["The formation energy is relative to hcp Y (ferromagnetic in r²SCAN, unlike the real metal; the moments lower that metal by about 40 meV per Y atom), fcc Ag, hcp Zn and tetragonal In.", "No lower state came from starting with parallel spins."]}, "run_times": {"relaxation_and_ground_state": ["The learned potential PET-MAD, first guess at the structure, which DFT may not use (4 atoms): 15 s on 4 vCPUs (AMD EPYC).", "r²SCAN single point, 4 runs (4 atoms): from 5 s (7×7×7 k-mesh, light settings) to 6 s (7×7×7 k-mesh, spin-polarised, light settings) on 4 vCPUs (AMD EPYC), summing to 23 s.", "r²SCAN relaxation, 2 runs (4 atoms): 8 s (8×8×8 k-mesh, 2 steps) and 15 s (14×14×14 k-mesh, 4 steps) on 4 vCPUs (AMD EPYC).", "r²SCAN single point with band energies (4 atoms, 8×8×8 k-mesh, bands at 108 k-points): 10 s on 4 vCPUs (AMD EPYC).", "Together these used 4.7 vCPU-minutes."]}}